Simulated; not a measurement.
{"material": "amorphous La₀.₅Tb₀.₅O₁.₀₉N₀.₂₇ on Si", "family": "amorphous insulators on silicon, germanium and other cubic channels", "design": {"channel": "Si", "host": "Tb", "guest": "La", "share": 0.5, "nitrogen": 0.2}, "what": "one periodic stack of amorphous La₀.₅Tb₀.₅O₁.₀₉N₀.₂₇ and Si(001), with two interfaces", "formula": "La23Tb23N16O61Si88", "method": "A stack is periodic, with two abrupt interfaces on Si(001), and has no native oxide, interlayer, hydrogen or fixed charge. The insulator has just enough extra anions to take the electrons of the faces' cut bonds. The insulator was melted and quenched between the faces by the learned potential PET-MAD, with every mass set to 25 u, under restraints that keep the channel whole, its back bonds free of anions, the anions apart and the film unpolarised. Then r²SCAN relaxed it for up to about eight steps at one k-point, with the channel's inner planes held, and lined up the two sides by the potentials at their atoms. The insulator's edges are medians over 6 cells of the glass alone, which PET-MAD quenched and r²SCAN relaxed. They are from PBE0 with 1/ε∞ of exact exchange, in one snapshot of PET-MAD's zero-point and 300 K vibrations. The channel's edges are HSE06's at r²SCAN's lattice, with the valence edge raised as spin–orbit coupling raises r²SCAN's. The code is our DFT code, but for the channel's lattice and spin–orbit shift and the glass's ε∞, which are VASP's.", "check_against_measurements": {"summary": "This method failed its check, against internal photoemission from one group on 12 channels and photoemission from seven groups on silicon. Between channels, a change in the insulator's conduction edge over the channel's valence edge was 0.68 eV off (root mean square), where 0.5 was allowed and predicting no change gives 0.70. A change of insulator was 0.69 eV off for electrons, against 0.64, and 0.87 for holes, against 0.92. Without silica, both were about twice as far off as predicting no change. Against internal photoemission, the conduction edges of insulators other than silica lay 0.5 eV too low on silicon, on average, and 0.5 eV too high on germanium. Barriers for holes were 0.7 eV too high on average, and Al₂O₃'s and HfO₂'s on silicon 0.9 to 2.3 eV too high. Nine of the alloy channels weren't compared, SiGe among them. The channel's gap, which the barrier for electrons subtracts, is unchecked, as are the density, the permittivity and the bonds.", "properties": {}}, "known_limit": "Where our DFT code holds a lanthanide's 4f shell in the core, it uses pslibrary's PAW files with an added f projector. That projector was set by agreement with VASP, so a repeat in VASP isn't wholly independent.", "caveats": ["The potential feels no long-range field, and it sets where the ions near the interface end up, and so the interface's dipole. Melting eight pairs again in r²SCAN moved their mean barriers by up to 0.7 eV, and the standard errors leave that out.", "A stack has a gap if r²SCAN gives it over 0.3 eV at its one k-point. The others are averaged in, and the mean is unsound if they are the majority.", "The learned potential treated Tb as Y. DFT has Tb with its 4f shell in the core, so the edges leave out any 4f levels.", "By our own rule, a cell is partly crystallised if its cations' strongest Bragg peak is over half a perfect crystal's. Glassy ones have 0.15 to 0.4 of it, and some lie between.", "The hybrid's gaps of these glasses can miss those of real films by about 2 eV either way. Silica's is 9.9 eV against a measured 8.9 (Afanas'ev and Stesmans, 2000)."], "against_photoemission": "This very pair wasn't compared. In the check's AlLaO₃ on Si, the insulator's conduction edge over the channel's valence edge is within 0.1 eV of one group's measured value, and the barrier for holes is 0.36 eV above what follows from that group's gap of the insulator. In the check's LaLuO₃ on Si, the insulator's conduction edge over the channel's valence edge is 0.12 eV below one group's measured value, and the barrier for holes is 0.21 eV above what follows from that group's gap of the insulator. In the check's LaScO₃ on Si, the insulator's conduction edge over the channel's valence edge is 0.18 eV below one group's measured value, and the barrier for holes is within 0.1 eV of what follows from that group's gap of the insulator. Nitrogen moves the valence edge, and this design may miss by another amount.", "this_stack": {"electron_barrier_ev": 1.635, "hole_barrier_ev": 0.67, "r2scan_gap_at_one_k_point_ev": 0.336}, "mean_of_all_stacks": {"electron_barrier_ev": 1.072, "hole_barrier_ev": 1.227, "percent_with_a_gap": 80.0}, "partly_crystallised": false, "strongest_bragg_peak_of_the_cations": 0.347, "mean_atom_of_the_channel_faces": {"bonds_to_insulator_anions": 1.875, "bonds_to_insulator_cations": 0.0, "bonds_along_the_face": 0.125, "share_with_under_four_bonds": 0.0}, "largest_force_left_ev_angstrom": 0.656, "quench_ps": 13.8, "structure_from_learned_potential": {"lattice_angstrom": [[10.88, 0.0, 0.0], [0.0, 10.88, 0.0], [0.0, 0.0, 32.98]], "sites_fractional": [["Si", 0.9624, 0.9658, 0.4185], ["Si", 0.2796, 0.2831, 0.4149], ["Si", 0.0333, 0.5173, 0.4141], ["Si", 0.234, 0.7285, 0.4115], ["Si", 0.5194, 0.0254, 0.4162], ["Si", 0.7332, 0.2351, 0.4114], ["Si", 0.4452, 0.4511, 0.4141], ["Si", 0.7665, 0.7456, 0.4154], ["Si", 0.1323, 0.3742, 0.3706], ["Si", 0.3766, 0.1296, 0.3726], ["Si", 0.1183, 0.8737, 0.3734], ["Si", 0.3721, 0.6151, 0.3712], ["Si", 0.6143, 0.3738, 0.3727], ["Si", 0.8737, 0.1177, 0.3722], ["Si", 0.6236, 0.868, 0.3751], ["Si", 0.8794, 0.6167, 0.3725], ["Si", 0.9996, 0.2476, 0.3313], ["Si", 0.2483, 0.9998, 0.3323], ["Si", 0.9983, 0.7481, 0.3305], ["Si", 0.2487, 0.499, 0.3282], ["Si", 0.4987, 0.2483, 0.3294], ["Si", 0.7454, 0.995, 0.3312], ["Si", 0.4986, 0.748, 0.3317], ["Si", 0.7473, 0.4969, 0.3316], ["Si", 0.125, 0.125, 0.2886], ["Si", 0.375, 0.375, 0.2886], ["Si", 0.125, 0.625, 0.2886], ["Si", 0.375, 0.875, 0.2886], ["Si", 0.625, 0.125, 0.2886], ["Si", 0.875, 0.375, 0.2886], ["Si", 0.625, 0.625, 0.2886], ["Si", 0.875, 0.875, 0.2886], ["Si", 0.0, 0.0, 0.2474], ["Si", 0.25, 0.25, 0.2474], ["Si", 0.0, 0.5, 0.2474], ["Si", 0.25, 0.75, 0.2474], ["Si", 0.5, 0.0, 0.2474], ["Si", 0.75, 0.25, 0.2474], ["Si", 0.5, 0.5, 0.2474], ["Si", 0.75, 0.75, 0.2474], ["Si", 0.125, 0.375, 0.2062], ["Si", 0.375, 0.125, 0.2062], ["Si", 0.125, 0.875, 0.2062], ["Si", 0.375, 0.625, 0.2062], ["Si", 0.625, 0.375, 0.2062], ["Si", 0.875, 0.125, 0.2062], ["Si", 0.625, 0.875, 0.2062], ["Si", 0.875, 0.625, 0.2062], ["Si", 0.0, 0.25, 0.1649], ["Si", 0.25, 0.0, 0.1649], ["Si", 0.0, 0.75, 0.1649], ["Si", 0.25, 0.5, 0.1649], ["Si", 0.5, 0.25, 0.1649], ["Si", 0.75, 0.0, 0.1649], ["Si", 0.5, 0.75, 0.1649], ["Si", 0.75, 0.5, 0.1649], ["Si", 0.125, 0.125, 0.1237], ["Si", 0.375, 0.375, 0.1237], ["Si", 0.125, 0.625, 0.1237], ["Si", 0.375, 0.875, 0.1237], ["Si", 0.625, 0.125, 0.1237], ["Si", 0.875, 0.375, 0.1237], ["Si", 0.625, 0.625, 0.1237], ["Si", 0.875, 0.875, 0.1237], ["Si", 0.9968, 0.0023, 0.08], ["Si", 0.2538, 0.2473, 0.0823], ["Si", 0.9994, 0.5014, 0.085], ["Si", 0.2484, 0.7498, 0.0829], ["Si", 0.5017, 0.9996, 0.0811], ["Si", 0.7545, 0.2454, 0.0818], ["Si", 0.4976, 0.5022, 0.0814], ["Si", 0.7417, 0.7589, 0.0817], ["Si", 0.1277, 0.3786, 0.045], ["Si", 0.3796, 0.1256, 0.0389], ["Si", 0.1167, 0.8653, 0.0407], ["Si", 0.3774, 0.6368, 0.0398], ["Si", 0.6227, 0.3681, 0.0428], ["Si", 0.8769, 0.1269, 0.035], ["Si", 0.6229, 0.8823, 0.0355], ["Si", 0.8693, 0.6263, 0.0462], ["Si", 0.9823, 0.2939, 0.0007], ["Si", 0.2564, 0.9814, 0.004], ["Si", 0.0069, 0.7124, 0.0007], ["Si", 0.2333, 0.5208, 0.0043], ["Si", 0.5338, 0.2269, 0.997], ["Si", 0.7399, 0.0151, 0.9902], ["Si", 0.4705, 0.7822, 0.9927], ["Si", 0.7588, 0.4893, 0.0066], ["La", 0.8233, 0.2122, 0.8962], ["La", 0.7182, 0.6074, 0.7426], ["O", 0.7162, 0.6932, 0.8741], ["O", 0.8263, 0.478, 0.5355], ["O", 0.249, 0.312, 0.8792], ["N", 0.2082, 0.5646, 0.5713], ["N", 0.4565, 0.2482, 0.7969], ["O", 0.3912, 0.7937, 0.5378], ["O", 0.1605, 0.2672, 0.7951], ["N", 0.4688, 0.9934, 0.4629], ["La", 0.1683, 0.1214, 0.8503], ["Tb", 0.0013, 0.504, 0.9315], ["O", 0.889, 0.9869, 0.6287], ["O", 0.3534, 0.0913, 0.8941], ["O", 0.9392, 0.7503, 0.5356], ["O", 0.8848, 0.1387, 0.7468], ["O", 0.0274, 0.8371, 0.7109], ["O", 0.113, 0.606, 0.9889], ["O", 0.7032, 0.6618, 0.451], ["Tb", 0.0013, 0.2387, 0.4654], ["O", 0.8027, 0.0875, 0.5431], ["La", 0.6724, 0.8893, 0.8314], ["O", 0.0481, 0.2985, 0.9559], ["O", 0.1495, 0.7239, 0.7937], ["O", 0.2695, 0.177, 0.6063], ["O", 0.7845, 0.3582, 0.6935], ["Tb", 0.5874, 0.6798, 0.6496], ["O", 0.3437, 0.3304, 0.6985], ["O", 0.647, 0.1649, 0.8604], ["Tb", 0.7247, 0.7451, 0.9362], ["La", 0.853, 0.152, 0.6749], ["O", 0.6746, 0.8978, 0.5097], ["O", 0.8952, 0.6209, 0.7026], ["N", 0.9832, 0.2713, 0.629], ["O", 0.7164, 0.5298, 0.6276], ["O", 0.8487, 0.4171, 0.9043], ["La", 0.3156, 0.1365, 0.7516], ["N", 0.9971, 0.5026, 0.7847], ["Tb", 0.0693, 0.634, 0.7361], ["Tb", 0.4945, 0.5107, 0.9453], ["N", 0.0091, 0.0288, 0.463], ["O", 0.3588, 0.8881, 0.9817], ["O", 0.0038, 0.0953, 0.8944], ["O", 0.8649, 0.2809, 0.8296], ["Tb", 0.7848, 0.6482, 0.5708], ["O", 0.7894, 0.2946, 0.4525], ["O", 0.3015, 0.7919, 0.4493], ["La", 0.6881, 0.0027, 0.6008], ["N", 0.2149, 0.2304, 0.4576], ["O", 0.3712, 0.5713, 0.8045], ["N", 0.6465, 0.474, 0.7954], ["Tb", 0.5434, 0.6114, 0.8403], ["N", 0.9498, 0.6527, 0.6169], ["O", 0.6501, 0.2502, 0.6075], ["Tb", 0.6163, 0.383, 0.6566], ["O", 0.608, 0.7516, 0.7819], ["Tb", 0.9224, 0.4763, 0.654], ["La", 0.2401, 0.0096, 0.4685], ["La", 0.0058, 0.3196, 0.7525], ["O", 0.1738, 0.0454, 0.9684], ["O", 0.4807, 0.2971, 0.957], ["La", 0.4484, 0.4324, 0.7589], ["O", 0.6938, 0.5551, 0.9677], ["O", 0.1014, 0.4485, 0.6919], ["O", 0.1422, 0.1109, 0.7042], ["La", 0.3511, 0.7984, 0.7858], ["Tb", 0.5968, 0.9392, 0.7224], ["N", 0.0001, 0.2742, 0.5312], ["Tb", 0.4665, 0.2565, 0.8637], ["Tb", 0.6699, 0.4771, 0.4879], ["O", 0.1313, 0.6264, 0.4269], ["O", 0.6923, 0.7801, 0.695], ["Tb", 0.7969, 0.2898, 0.5594], ["O", 1.0, 0.4521, 0.4567], ["N", 0.048, 0.5748, 0.8734], ["La", 0.9954, 0.9667, 0.7653], ["La", 0.052, 0.1181, 0.5774], ["O", 0.4869, 0.4981, 0.4587], ["Tb", 0.0922, 0.7351, 0.5804], ["La", 0.1853, 0.4735, 0.8298], ["La", 0.229, 0.881, 0.6836], ["O", 0.1583, 0.876, 0.8934], ["O", 0.7023, 0.7929, 0.6098], ["La", 0.3447, 0.9503, 0.5796], ["O", 0.9454, 0.7277, 0.9551], ["N", 0.3929, 0.9427, 0.7281], ["La", 0.517, 0.7736, 0.4811], ["O", 0.6569, 0.0553, 0.6719], ["O", 0.4991, 0.4607, 0.8847], ["Tb", 0.0167, 0.9499, 0.9363], ["N", 0.4563, 0.817, 0.8499], ["O", 0.4556, 0.4524, 0.6148], ["N", 0.5103, 0.7313, 0.9462], ["O", 0.6178, 0.2987, 0.5221], ["Tb", 0.0558, 0.7643, 0.8479], ["O", 0.1978, 0.005, 0.5362], ["O", 0.5088, 0.0803, 0.5584], ["Tb", 0.8809, 0.7933, 0.6606], ["La", 0.05, 0.4774, 0.5282], ["Tb", 0.8717, 0.9054, 0.5014], ["La", 0.2613, 0.2427, 0.9437], ["Tb", 0.1764, 0.2543, 0.6607], ["O", 0.8735, 0.399, 0.9915], ["La", 0.8473, 0.4984, 0.8387], ["O", 0.2913, 0.4675, 0.9623], ["O", 0.4027, 0.7212, 0.6284], ["O", 0.2549, 0.6776, 0.7096], ["Tb", 0.4046, 0.6192, 0.5687], ["Tb", 0.3658, 0.8865, 0.9032], ["O", 0.637, 0.128, 0.9805], ["La", 0.4521, 0.2801, 0.5717], ["O", 0.5422, 0.5378, 0.6986], ["O", 0.9052, 0.8693, 0.8204], ["N", 0.8604, 0.856, 0.4337], ["O", 0.1698, 0.8883, 0.6167], ["La", 0.6938, 0.2232, 0.7911], ["O", 0.6652, 0.0165, 0.7778], ["O", 0.5901, 0.6049, 0.5337], ["N", 0.7999, 0.951, 0.9481], ["La", 0.3005, 0.5316, 0.6628], ["O", 0.6351, 0.127, 0.4281], ["O", 0.194, 0.9934, 0.7948], ["Tb", 0.6174, 0.0916, 0.501]]}, "structure_after_r2scan": {"lattice_angstrom": [[10.88, 0.0, 0.0], [0.0, 10.88, 0.0], [0.0, 0.0, 32.98]], "sites_fractional": [["Si", 0.9725, 0.9697, 0.4166], ["Si", 0.2888, 0.2846, 0.418], ["Si", 0.0359, 0.5208, 0.4144], ["Si", 0.2355, 0.7335, 0.4102], ["Si", 0.5186, 0.0325, 0.4167], ["Si", 0.7364, 0.2359, 0.4112], ["Si", 0.4486, 0.4562, 0.415], ["Si", 0.775, 0.7501, 0.4148], ["Si", 0.1344, 0.3721, 0.371], ["Si", 0.3762, 0.1333, 0.3711], ["Si", 0.1219, 0.8767, 0.3717], ["Si", 0.3747, 0.6169, 0.3714], ["Si", 0.6165, 0.3771, 0.3734], ["Si", 0.8761, 0.1191, 0.3719], ["Si", 0.6243, 0.8727, 0.374], ["Si", 0.8834, 0.6176, 0.3705], ["Si", 0.0005, 0.2487, 0.3315], ["Si", 0.2507, 0.0015, 0.3315], ["Si", 0.0011, 0.7502, 0.3299], ["Si", 0.2499, 0.4998, 0.3288], ["Si", 0.5016, 0.2518, 0.3294], ["Si", 0.7474, 0.9976, 0.331], ["Si", 0.4999, 0.7489, 0.3317], ["Si", 0.7482, 0.4976, 0.3315], ["Si", 0.125, 0.125, 0.2886], ["Si", 0.375, 0.375, 0.2886], ["Si", 0.125, 0.625, 0.2886], ["Si", 0.375, 0.875, 0.2886], ["Si", 0.625, 0.125, 0.2886], ["Si", 0.875, 0.375, 0.2886], ["Si", 0.625, 0.625, 0.2886], ["Si", 0.875, 0.875, 0.2886], ["Si", 0.0, 0.0, 0.2474], ["Si", 0.25, 0.25, 0.2474], ["Si", 0.0, 0.5, 0.2474], ["Si", 0.25, 0.75, 0.2474], ["Si", 0.5, 0.0, 0.2474], ["Si", 0.75, 0.25, 0.2474], ["Si", 0.5, 0.5, 0.2474], ["Si", 0.75, 0.75, 0.2474], ["Si", 0.125, 0.375, 0.2062], ["Si", 0.375, 0.125, 0.2062], ["Si", 0.125, 0.875, 0.2062], ["Si", 0.375, 0.625, 0.2062], ["Si", 0.625, 0.375, 0.2062], ["Si", 0.875, 0.125, 0.2062], ["Si", 0.625, 0.875, 0.2062], ["Si", 0.875, 0.625, 0.2062], ["Si", 0.0, 0.25, 0.1649], ["Si", 0.25, 0.0, 0.1649], ["Si", 0.0, 0.75, 0.1649], ["Si", 0.25, 0.5, 0.1649], ["Si", 0.5, 0.25, 0.1649], ["Si", 0.75, 0.0, 0.1649], ["Si", 0.5, 0.75, 0.1649], ["Si", 0.75, 0.5, 0.1649], ["Si", 0.125, 0.125, 0.1237], ["Si", 0.375, 0.375, 0.1237], ["Si", 0.125, 0.625, 0.1237], ["Si", 0.375, 0.875, 0.1237], ["Si", 0.625, 0.125, 0.1237], ["Si", 0.875, 0.375, 0.1237], ["Si", 0.625, 0.625, 0.1237], ["Si", 0.875, 0.875, 0.1237], ["Si", 0.9973, 0.0022, 0.0804], ["Si", 0.2527, 0.2484, 0.0826], ["Si", 0.9986, 0.5021, 0.0849], ["Si", 0.2482, 0.7496, 0.0828], ["Si", 0.5018, 0.9991, 0.0819], ["Si", 0.7552, 0.2451, 0.0824], ["Si", 0.4977, 0.5023, 0.0817], ["Si", 0.7425, 0.7574, 0.0817], ["Si", 0.1262, 0.3785, 0.045], ["Si", 0.3796, 0.1261, 0.0404], ["Si", 0.1172, 0.8668, 0.0408], ["Si", 0.38, 0.6378, 0.0399], ["Si", 0.6245, 0.3693, 0.0442], ["Si", 0.8758, 0.1263, 0.0359], ["Si", 0.6217, 0.8811, 0.0366], ["Si", 0.8679, 0.6248, 0.0453], ["Si", 0.9806, 0.2917, 0.0012], ["Si", 0.2595, 0.983, 0.0045], ["Si", 0.0084, 0.7135, 0.001], ["Si", 0.2329, 0.5218, 0.0059], ["Si", 0.5327, 0.2289, 0.9993], ["Si", 0.7359, 0.0145, 0.992], ["Si", 0.4722, 0.7842, 0.9924], ["Si", 0.7591, 0.4852, 0.0054], ["La", 0.8284, 0.2353, 0.9008], ["La", 0.7333, 0.6258, 0.7453], ["O", 0.7126, 0.6988, 0.8741], ["O", 0.8319, 0.4813, 0.5346], ["O", 0.2002, 0.3478, 0.8849], ["N", 0.2164, 0.592, 0.5706], ["N", 0.477, 0.2543, 0.7945], ["O", 0.4044, 0.7959, 0.5342], ["O", 0.1808, 0.303, 0.7934], ["N", 0.4634, 0.9994, 0.4621], ["La", 0.1281, 0.1653, 0.8478], ["Tb", 0.0453, 0.5065, 0.927], ["O", 0.9234, 0.9979, 0.6242], ["O", 0.3443, 0.1162, 0.8893], ["O", 0.9357, 0.757, 0.5316], ["O", 0.8947, 0.1776, 0.7502], ["O", 0.0122, 0.8631, 0.7137], ["O", 0.1161, 0.6099, 0.9904], ["O", 0.7102, 0.6611, 0.4477], ["Tb", 0.013, 0.2438, 0.4654], ["O", 0.8026, 0.0911, 0.5408], ["La", 0.6693, 0.8988, 0.834], ["O", 0.045, 0.2843, 0.9569], ["O", 0.1648, 0.732, 0.7942], ["O", 0.2796, 0.174, 0.6069], ["O", 0.8029, 0.3623, 0.6899], ["Tb", 0.604, 0.6798, 0.6497], ["O", 0.3665, 0.3099, 0.7039], ["O", 0.6561, 0.1809, 0.8617], ["Tb", 0.7293, 0.7414, 0.9372], ["La", 0.892, 0.1633, 0.6756], ["O", 0.6819, 0.901, 0.5012], ["O", 0.9026, 0.6332, 0.7004], ["N", 0.9975, 0.2908, 0.626], ["O", 0.7241, 0.5302, 0.6247], ["O", 0.8734, 0.4405, 0.9063], ["La", 0.3211, 0.155, 0.7553], ["N", 0.002, 0.5227, 0.7831], ["Tb", 0.076, 0.6591, 0.7358], ["Tb", 0.488, 0.5166, 0.9458], ["N", 0.0238, 0.0322, 0.4604], ["O", 0.3622, 0.8908, 0.982], ["O", 0.9848, 0.0929, 0.8945], ["O", 0.8905, 0.2884, 0.8358], ["Tb", 0.7917, 0.6584, 0.568], ["O", 0.7959, 0.2951, 0.4516], ["O", 0.2987, 0.7962, 0.4488], ["La", 0.7069, 0.0148, 0.6042], ["N", 0.229, 0.2264, 0.4602], ["O", 0.3865, 0.5824, 0.7997], ["N", 0.6612, 0.4872, 0.7972], ["Tb", 0.5472, 0.613, 0.8414], ["N", 0.9589, 0.6643, 0.6139], ["O", 0.6586, 0.2479, 0.6081], ["Tb", 0.6277, 0.3853, 0.6577], ["O", 0.6055, 0.7789, 0.7787], ["Tb", 0.9303, 0.4881, 0.6515], ["La", 0.2418, 0.9972, 0.4777], ["La", 0.0239, 0.3464, 0.7485], ["O", 0.1814, 0.0487, 0.9682], ["O", 0.4786, 0.3023, 0.9602], ["La", 0.4623, 0.4409, 0.755], ["O", 0.6886, 0.5485, 0.9674], ["O", 0.1215, 0.475, 0.6883], ["O", 0.1343, 0.1514, 0.6992], ["La", 0.3659, 0.8032, 0.7821], ["Tb", 0.6098, 0.9496, 0.7252], ["N", 0.0097, 0.2786, 0.5299], ["Tb", 0.4743, 0.2607, 0.8609], ["Tb", 0.6803, 0.4771, 0.4865], ["O", 0.1315, 0.6322, 0.4242], ["O", 0.6983, 0.7901, 0.6951], ["Tb", 0.8033, 0.2937, 0.5589], ["O", 0.004, 0.4588, 0.4572], ["N", 0.0578, 0.6036, 0.871], ["La", 0.9451, 0.9818, 0.7693], ["La", 0.0663, 0.1321, 0.5797], ["O", 0.49, 0.5062, 0.4593], ["Tb", 0.0971, 0.7628, 0.5755], ["La", 0.1972, 0.5028, 0.8278], ["La", 0.2102, 0.9276, 0.6897], ["O", 0.1605, 0.8851, 0.8973], ["O", 0.7181, 0.8022, 0.6107], ["La", 0.3613, 0.9267, 0.5848], ["O", 0.9531, 0.7327, 0.9553], ["N", 0.3991, 0.9648, 0.7288], ["La", 0.5248, 0.775, 0.4778], ["O", 0.6995, 0.0539, 0.6746], ["O", 0.4865, 0.4642, 0.8844], ["Tb", 0.0155, 0.9549, 0.9383], ["N", 0.4523, 0.8305, 0.8492], ["O", 0.4514, 0.4538, 0.6152], ["N", 0.5138, 0.7333, 0.9465], ["O", 0.6218, 0.3025, 0.5226], ["Tb", 0.0668, 0.7935, 0.8462], ["O", 0.1786, 0.9576, 0.5463], ["O", 0.5172, 0.0682, 0.5611], ["Tb", 0.8865, 0.8041, 0.6591], ["La", 0.0538, 0.4853, 0.5317], ["Tb", 0.879, 0.9193, 0.5005], ["La", 0.2622, 0.2465, 0.9416], ["Tb", 0.209, 0.2876, 0.66], ["O", 0.8703, 0.3922, 0.9909], ["La", 0.8628, 0.5193, 0.8404], ["O", 0.2831, 0.4716, 0.9622], ["O", 0.4363, 0.7286, 0.6177], ["O", 0.2555, 0.7143, 0.7081], ["Tb", 0.4223, 0.6135, 0.5629], ["Tb", 0.3613, 0.9079, 0.902], ["O", 0.6333, 0.1285, 0.9821], ["La", 0.462, 0.2739, 0.5757], ["O", 0.5749, 0.5416, 0.7008], ["O", 0.8882, 0.8539, 0.8221], ["N", 0.8701, 0.8597, 0.4307], ["O", 0.2034, 0.8358, 0.6283], ["La", 0.7151, 0.2425, 0.7937], ["O", 0.7134, 0.0226, 0.7781], ["O", 0.6063, 0.6138, 0.5298], ["N", 0.7945, 0.9475, 0.9507], ["La", 0.2727, 0.6045, 0.6492], ["O", 0.6352, 0.1304, 0.4271], ["O", 0.1409, 0.02, 0.7983], ["Tb", 0.6166, 0.0925, 0.5025]]}, "definitions": "The barrier for holes is the channel's valence edge less the insulator's, and that for electrons is the insulator's conduction edge less the channel's. By our own rule, the glass's valence edge passes over one filled level for every 20 anions, which in oxides usually puts it 0.2 to 0.7 eV under the highest, and with nitrogen can put it further. Its conduction edge passes over up to as many empty levels that are spread over fewer than ten atoms.", "run_times": ["r²SCAN and HSE06 on the channel's crystal in our DFT code (8 atoms): 26 s on 16 vCPUs (Intel Xeon).", "melt, quench and vibrations of the glass with PET-MAD, 6 runs (95 atoms): 1,534 to 2,235 s each on 4 vCPUs (AMD EPYC).", "r²SCAN relaxation of the glass in our DFT code, 6 runs (95 atoms): 331 to 864 s each on 16 vCPUs (AMD EPYC, Intel Xeon).", "levels of the glass in our DFT code, once with HSE06 and twice with dielectric-dependent PBE0, 6 runs (95 atoms): 306 to 1,058 s each on 16 vCPUs (AMD EPYC, Intel Xeon).", "melt and quench of the insulator on the channel with PET-MAD, 10 runs (211 atoms): 550 to 1,166 s each on 16 vCPUs (AMD EPYC, Intel Xeon).", "r²SCAN relaxation of the stack in our DFT code, 10 runs (211 atoms): 179 to 381 s each on 16 vCPUs (AMD EPYC)."]}